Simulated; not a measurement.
{"formula": "Sr2Zn3In4Ga", "space_group": "P-4m2", "property": "orbital make-up of the electronic states", "method": {"name": "r²SCAN, with Löwdin's projections of the states", "program": "our DFT code", "known_error": "In our tests on 61 crystals, our DFT code and VASP agreed within 0.05 eV on a centre and 1 point on a share nine times in ten, but another choice of orbitals often changes a share by 10 to 60% of itself, and typically moves a centre by 0.1 eV, or by 0.3 for an early metal's d and 0.7 for a metal's p."}, "notes": ["Our DFT code projects the states on free atoms' orbitals, made orthogonal by Löwdin's method, and our own script averages over energy, so counts and shares are approximate.", "A shell's centre is the mean energy of the middle 80% of its filled states, over all its element's atoms, and its marks are the means around their 10% and 90% points. Its count includes its share of the bonds, so a formally empty shell has one too.", "In our tests against measurement (in arXiv:1505.05245 and arXiv:2007.11150), r²SCAN put the d states of Zn and Cd 1.6 to 3.2 eV too high.", "Energies are from the Fermi level, and states are counted down to −17 eV. A shell may have gaps between its marks, so its centre is a mean and needn't be a level. Weight in a distant band can pull a mark far out, and the centre too.", "Densities of states are of both spins, and are converged to about 5%, except beside narrow peaks and in dips. Those at the Fermi level are averaged over about 0.1 eV, so beside a steep edge they take in its tail.", "The rest of the states lies in shells that aren't named, such as most elements' outer s, or in no orbital, as between the atoms. Most metals' empty p shells aren't projected on, so their neighbours' counts and shares take in part of that weight.", "The empty d shell of Sr is projected on for the shares, and not for the counts.", "The d shell of Sr is wide enough to take in part of the neighbours' states, so its weight at the Fermi level can be too high.", "These states are calculated without spin–orbit coupling, which would split In 5p."], "structure": {"cell": {"a": 4.533, "c": 11.679}, "sites": [["Sr", "2g", 0, 0.5, 0.2468], ["Zn", "1a", 0, 0, 0], ["Zn", "2g", 0, 0.5, 0.6394], ["In", "1c", 0.5, 0.5, 0.5], ["In", "1d", 0, 0, 0.5], ["In", "2g", 0, 0.5, 0.8656], ["Ga", "1b", 0.5, 0.5, 0]], "relaxed_in": "r²SCAN", "starting_structure": "a calculated one from the Alexandria database"}, "values": {"filled_shells": {"Zn 3d": {"electrons_per_atom": 10.0, "centre_eV": -7.52, "lower_mark_eV": -7.7, "upper_mark_eV": -7.3}, "In 5s": {"electrons_per_atom": 1.4, "centre_eV": -5.66, "lower_mark_eV": -8.6, "upper_mark_eV": -2.0}, "In 5p": {"electrons_per_atom": 2.8, "centre_eV": -2.55, "lower_mark_eV": -6.7, "upper_mark_eV": -0.5}, "Ga 4s": {"electrons_per_atom": 1.2, "centre_eV": -6.41, "lower_mark_eV": -9.1, "upper_mark_eV": -2.4}, "Ga 4p": {"electrons_per_atom": 2.4, "centre_eV": -3.14, "lower_mark_eV": -7.2, "upper_mark_eV": -0.7}}, "states_at_the_fermi_level_per_eV_per_atom": 0.32, "mean_states_per_eV_per_atom_in_ranges_from_the_fermi_level": {"−1.5 to 0 eV": 0.45, "−0.3 to 0 eV": 0.34, "0 to 0.3 eV": 0.32, "0 to 1.5 eV": 0.25}, "shares_at_the_fermi_level_percent": {"In 5p": 51, "Sr 4d": 21, "Ga 4p": 7, "In 5s": 5, "Ga 4s": 2, "Zn 3d": 1, "the rest": 13}, "states_at_the_fermi_level_per_eV_per_atom_of_its_element": {"Sr 4d": 0.34, "Zn 3d": 0.009, "In 5s": 0.041, "In 5p": 0.41, "Ga 4s": 0.056, "Ga 4p": 0.22}}, "ground_state": {"method": "r²SCAN", "program": "our DFT code", "energy_above_hull_meV_per_atom": 38, "magnetic_order": "none"}, "notes_on_the_results": {"notes": ["Within 1.5 eV of the Fermi level the density of states, per eV and atom and averaged over about 0.1 eV, is highest (0.57) at −1.30 eV. Within 1.5 eV of the Fermi level it is lowest (0.20) at +0.75 eV."]}, "run_times": {"this_property": ["Our DFT code, r²SCAN single point with density of states, 2 runs (10 atoms, 192 k-points, 1,350-point k-mesh for the density of states): 33 s each on 16 vCPUs (AMD EPYC).", "Of these, the runs added for the analysis of the shells (methods run: r²SCAN) used 8.8 vCPU-minutes.", "Of these, the runs added for the analysis of the Fermi level (methods run: r²SCAN) used 8.8 vCPU-minutes.", "A calculation may also rest on runs that weren't added for it."]}}